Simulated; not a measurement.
{"material": "R-3m PdCoO₂(01-12) on Fm-3m ScSb(100)", "family": "joints between two conductors", "design": {"substrate": "ScSb", "film": "PdCoO2", "fit": 1}, "method": "One abrupt interface between two stoichiometric slabs in vacuum, at 0 K, with the film strained to the substrate. Indices are on the axes of each space group's standard setting. Each crystal was relaxed beforehand in r²SCAN+rVV10 in VASP. The learned potential PET-MAD ranked its faces and endings, and with D3 chose the arrangement, and but for magnetic metals and some other magnets set the film's thinning and inner displacements and each slab's far face, which DFT holds as they are. r²SCAN+rVV10 in our DFT code (PAW, 480 eV, dipole correction) relaxed up to 6 Å on each side of the interface, and the same atoms of each slab alone, for up to three pairs of endings. The values are those of the pair with the highest work of separation less the cost of its two cuts, which is the potential's less what the bare slabs gain in DFT.", "check_against_measurements": {"summary": "The works were compared with published values for 30 pairs. The 6 pairs of solid elements, whose values rest on estimated surface energies, were 0.27 J/m² off (root mean square), but the 24 of a metal on a carbide, nitride or boride, mostly measured as liquid drops and then raised by 28% (the median by which the solid metals' calculated surface energies exceed their liquids' measured surface tensions), were 1.3 J/m² too high on average, and their differences hardly beat predicting none (1.15 against 1.26 J/m²). The work functions of 41 faces, nearly all of elements, were 0.31 eV off, and 0.11 eV too low on average. Works between other compounds, and the distance, are unchecked. About a fifth of the library was added after this comparison: most of its magnets, ordered alloys and semimetals, every crystal of over 24 atoms, and those with Pr, Nd or a noble gas.", "properties": {"work of separation": {"bar": "missed, with an error in a change of 1.18 J/m², against a bar of 0.45 and 1.44 for predicting no change", "least_change_taken_as_resolved": "1.45 J/m²"}, "contact potential": {"bar": "missed, with an error in a change of 0.41 eV, against a bar of 0.30 and 0.82 for predicting no change", "least_change_taken_as_resolved": "0.45 eV"}}}, "warnings": ["Nothing tests how far the two crystals would react in time, or whether this interface could be grown. Other faces, endings or oxygen contents can give very different values."], "substrate": {"formula": "ScSb", "space_group": "Fm-3m", "lattice_lengths_A": [5.872, 5.872, 5.872], "face": "(100)", "cells_in_the_ending": 1, "outer_planes_before_relaxing": "ScSb, ScSb at 2.9 Å", "on_the_relaxed_bare_face": "each element's outermost atom lies at a depth of 0.0 Å for Sb and 0.3 Å for Sc", "bare_work_function_eV": 4.3}, "film": {"formula": "PdCoO2", "space_group": "R-3m", "lattice_lengths_A": [2.817, 2.817, 17.74], "face": "(01-12)", "cells_in_the_ending": 1, "outer_planes_before_relaxing": "O, PdCo at 0.5 Å, O at 1.1 Å, O at 2.4 Å", "on_the_relaxed_bare_face": "each element's outermost atom lies at a depth of 0.0 Å for O, 0.5 Å for Co and 0.5 Å for Pd", "note": "The lattice lengths are the unstrained crystal's, and the bare levels the strained film's.", "bare_work_function_eV": 5.07}, "fit": "6 cells of PdCoO₂(01-12) on 6 of ScSb(100), with [2-1-10] along [011], in 103.4 Å² and 168 atoms; the film is strained by +1.6% and −1.7% in the plane and +0.1% along its normal", "values": {"work_of_separation_J_per_m2": 1.63, "shortest_distance_across_A": 1.99, "contact_potential_eV": 0.77}, "standard_errors": {}, "definitions": {"work_of_separation_J_per_m2": "The energy to part the interface into two relaxed slabs, with the film still strained.", "shortest_distance_across_A": "The shortest distance between an atom of the substrate and one of the film.", "contact_potential_eV": "The film's work function less the substrate's, on the bare faces that join."}, "search": ["the learned potential PET-MAD, with D3's dispersion, relaxed 32 placings, and has a work of separation of 1.75 J/m² for this one", "ScSb ends, before relaxing and in one cell of its face, in ScSb, ScSb at 2.9 Å", "PdCoO₂ ends, before relaxing and in one cell of its face, in O, PdCo at 0.5 Å, O at 1.1 Å, O at 2.4 Å"], "other_endings": [], "bonding": "shortest distance across 1.99 Å (O–Sc, the film's atom first); contacts within 1.17 times their covalent radii and 0.7 Å of both atoms' shortest: O–Sc 6.8 per nm² at 1.99–2.20 Å, Pd–Sc 5.8 per nm² at 2.56–3.21 Å, Co–Sc 3.9 per nm² at 2.58–3.20 Å, Co–Sb 3.9 per nm² at 2.64–2.78 Å, Pd–Sb 3.9 per nm² at 2.78–2.89 Å", "structure": {"cell_A": [[8.304, 0.0, 0.0], [0.0, 12.456, 0.0], [0.0, 0.0, 34.56]], "symbols": "Sc Sb Sc Sb Sc Sb Sc Sb Sc Sb Sc Sb Sc Sb Sc Sb Sc Sb Sc Sb Sc Sb Sc Sb Sc Sb Sc Sb Sc Sb Sc Sb Sc Sb Sc Sb Sc Sb Sc Sb Sc Sb Sc Sb Sc Sb Sc Sb O Co Pd O O Co Pd O O Co Pd O O Co Pd O O Co Pd O O Co Pd O O Co Pd O O Co Pd O O Co Pd O O Co Pd O O Co Pd O O Co Pd O O Co Pd O O Co Pd O O Co Pd O O Co Pd O O Co Pd O O Co Pd O O Co Pd O O Co Pd O O Co Pd O O Co Pd O O Co Pd O O Co Pd O O Co Pd O O Co Pd O O Co Pd O O Co Pd O O Co Pd O O Co Pd O", "substrate_atoms": 48, "positions_from_the_learned_potential_A": [[2.07, 2.08, 6.89], [8.3, 0.01, 6.59], [0.0, 0.0, 9.63], [2.08, 2.08, 9.72], [2.06, 2.09, 12.57], [0.0, 12.43, 12.48], [8.3, 0.03, 15.31], [2.17, 1.81, 15.43], [2.07, 6.24, 6.89], [8.3, 4.16, 6.59], [0.0, 4.15, 9.63], [2.08, 6.23, 9.72], [2.05, 6.23, 12.72], [8.3, 4.16, 12.69], [8.29, 3.75, 15.78], [2.12, 6.23, 15.82], [2.07, 10.39, 6.89], [8.3, 8.31, 6.59], [0.0, 8.31, 9.63], [2.08, 10.38, 9.72], [2.11, 10.36, 12.55], [0.0, 8.3, 12.79], [8.29, 8.72, 16.08], [2.1, 10.6, 15.35], [6.23, 2.08, 6.89], [4.15, 0.01, 6.59], [4.15, 0.0, 9.63], [6.23, 2.08, 9.72], [6.24, 2.09, 12.57], [4.15, 0.03, 12.63], [4.14, 12.37, 16.09], [6.11, 1.8, 15.42], [6.23, 6.24, 6.89], [4.15, 4.16, 6.59], [4.15, 4.15, 9.63], [6.23, 6.23, 9.72], [6.25, 6.23, 12.72], [4.15, 4.17, 12.58], [4.14, 4.02, 15.5], [6.17, 6.23, 15.82], [6.23, 10.39, 6.89], [4.15, 8.31, 6.59], [4.15, 8.31, 9.63], [6.23, 10.38, 9.72], [6.2, 10.36, 12.55], [4.15, 8.26, 12.61], [4.15, 8.48, 15.62], [6.18, 10.61, 15.35], [4.13, 8.51, 27.97], [2.75, 7.44, 27.43], [4.14, 10.41, 27.41], [4.14, 6.18, 27.01], [2.75, 7.78, 25.63], [4.13, 6.61, 25.14], [2.75, 9.73, 25.1], [2.75, 5.44, 24.61], [4.14, 7.07, 23.3], [2.75, 5.9, 22.77], [4.14, 9.02, 22.77], [4.14, 4.73, 22.26], [2.76, 6.36, 20.95], [4.13, 5.17, 20.43], [2.76, 8.32, 20.45], [2.76, 10.26, 19.85], [4.14, 5.64, 18.62], [2.72, 10.63, 17.94], [4.14, 7.56, 18.14], [4.14, 9.45, 17.45], [4.13, 2.28, 27.97], [2.75, 1.21, 27.43], [4.14, 4.18, 27.41], [4.14, 12.41, 27.01], [2.75, 1.55, 25.63], [4.13, 0.38, 25.14], [2.75, 3.5, 25.1], [2.75, 11.67, 24.61], [4.14, 0.84, 23.3], [2.75, 12.13, 22.77], [4.14, 2.79, 22.77], [4.14, 10.97, 22.2], [2.75, 0.13, 20.92], [4.13, 11.42, 20.35], [2.74, 2.08, 20.42], [2.75, 4.01, 19.89], [4.14, 11.86, 18.32], [2.73, 4.59, 18.0], [4.14, 1.54, 18.07], [4.14, 3.49, 17.44], [6.9, 8.51, 27.97], [5.52, 7.44, 27.43], [6.9, 10.41, 27.41], [6.9, 6.18, 27.01], [5.52, 7.78, 25.63], [6.9, 6.61, 25.14], [5.52, 9.73, 25.1], [5.52, 5.44, 24.61], [6.9, 7.07, 23.3], [5.52, 5.9, 22.77], [6.9, 9.02, 22.77], [6.9, 4.73, 22.29], [5.51, 6.36, 20.95], [6.89, 5.17, 20.48], [5.51, 8.32, 20.45], [5.51, 10.26, 19.85], [6.91, 5.64, 18.69], [5.56, 10.63, 17.94], [6.9, 7.54, 18.19], [7.0, 9.44, 17.6], [6.9, 2.28, 27.97], [5.52, 1.21, 27.43], [6.9, 4.18, 27.41], [6.9, 12.41, 27.01], [5.52, 1.55, 25.63], [6.9, 0.38, 25.14], [5.52, 3.5, 25.1], [5.52, 11.67, 24.61], [6.9, 0.84, 23.3], [5.52, 12.13, 22.77], [6.9, 2.79, 22.77], [6.9, 10.96, 22.23], [5.52, 0.13, 20.92], [6.89, 11.42, 20.39], [5.53, 2.08, 20.42], [5.52, 4.01, 19.89], [6.9, 11.88, 18.5], [5.55, 4.59, 18.0], [6.92, 1.45, 17.97], [6.99, 3.48, 17.46], [1.37, 8.51, 27.97], [8.29, 7.44, 27.43], [1.37, 10.41, 27.41], [1.37, 6.18, 27.01], [8.29, 7.78, 25.63], [1.37, 6.61, 25.14], [8.29, 9.73, 25.1], [8.29, 5.44, 24.61], [1.37, 7.07, 23.3], [8.29, 5.9, 22.77], [1.37, 9.02, 22.77], [1.37, 4.73, 22.29], [8.29, 6.35, 20.96], [1.38, 5.17, 20.48], [8.29, 8.31, 20.45], [8.29, 10.26, 19.91], [1.36, 5.64, 18.69], [8.29, 10.69, 18.1], [1.37, 7.54, 18.19], [1.27, 9.44, 17.61], [1.37, 2.28, 27.97], [8.29, 1.21, 27.43], [1.37, 4.18, 27.41], [1.37, 12.41, 27.01], [8.29, 1.55, 25.63], [1.37, 0.38, 25.14], [8.29, 3.5, 25.1], [8.29, 11.67, 24.61], [1.37, 0.84, 23.3], [8.29, 12.13, 22.77], [1.37, 2.79, 22.77], [1.37, 10.96, 22.23], [8.29, 0.12, 20.92], [1.38, 11.42, 20.39], [8.29, 2.05, 20.42], [8.29, 3.99, 20.0], [1.38, 11.88, 18.49], [8.29, 4.54, 18.19], [1.36, 1.45, 17.97], [1.28, 3.48, 17.46]], "relaxed_positions_A": [[2.07, 2.08, 6.89], [8.3, 0.01, 6.59], [0.0, 0.0, 9.63], [2.08, 2.08, 9.72], [2.06, 2.08, 12.55], [-0.0, 12.44, 12.55], [8.3, 0.09, 15.47], [2.21, 1.85, 15.41], [2.07, 6.24, 6.89], [8.3, 4.16, 6.59], [0.0, 4.15, 9.63], [2.08, 6.23, 9.72], [2.06, 6.22, 12.72], [8.3, 4.15, 12.69], [8.29, 3.7, 15.82], [2.1, 6.2, 15.83], [2.07, 10.39, 6.89], [8.3, 8.31, 6.59], [0.0, 8.31, 9.63], [2.08, 10.38, 9.72], [2.09, 10.36, 12.55], [-0.0, 8.29, 12.74], [8.29, 8.7, 16.09], [2.09, 10.59, 15.37], [6.23, 2.08, 6.89], [4.15, 0.01, 6.59], [4.15, 0.0, 9.63], [6.23, 2.08, 9.72], [6.24, 2.08, 12.55], [4.15, 0.02, 12.61], [4.14, 12.36, 16.16], [6.07, 1.84, 15.41], [6.23, 6.24, 6.89], [4.15, 4.16, 6.59], [4.15, 4.15, 9.63], [6.23, 6.23, 9.72], [6.24, 6.22, 12.72], [4.15, 4.16, 12.57], [4.14, 4.09, 15.52], [6.19, 6.2, 15.83], [6.23, 10.39, 6.89], [4.15, 8.31, 6.59], [4.15, 8.31, 9.63], [6.23, 10.38, 9.72], [6.21, 10.36, 12.55], [4.15, 8.28, 12.63], [4.14, 8.48, 15.64], [6.19, 10.6, 15.37], [4.14, 8.48, 27.99], [2.75, 7.41, 27.46], [4.14, 10.38, 27.44], [4.14, 6.15, 27.04], [2.76, 7.75, 25.66], [4.14, 6.58, 25.16], [2.75, 9.7, 25.13], [2.75, 5.41, 24.63], [4.14, 7.04, 23.33], [2.75, 5.87, 22.8], [4.14, 8.99, 22.8], [4.14, 4.7, 22.29], [2.76, 6.35, 20.99], [4.14, 5.16, 20.46], [2.77, 8.33, 20.5], [2.77, 10.25, 19.88], [4.14, 5.67, 18.66], [2.71, 10.64, 17.94], [4.14, 7.59, 18.19], [4.14, 9.45, 17.47], [4.14, 2.25, 27.99], [2.75, 1.18, 27.46], [4.14, 4.15, 27.44], [4.14, 12.38, 27.04], [2.76, 1.52, 25.66], [4.14, 0.35, 25.16], [2.75, 3.47, 25.13], [2.75, 11.64, 24.63], [4.14, 0.82, 23.33], [2.75, 12.1, 22.8], [4.14, 2.76, 22.8], [4.14, 10.94, 22.23], [2.75, 0.12, 20.95], [4.14, 11.41, 20.39], [2.74, 2.07, 20.45], [2.76, 4.0, 19.92], [4.14, 11.88, 18.31], [2.72, 4.63, 18.03], [4.14, 1.58, 18.1], [4.14, 3.54, 17.43], [6.91, 8.48, 27.99], [5.52, 7.41, 27.46], [6.91, 10.38, 27.44], [6.91, 6.15, 27.04], [5.52, 7.75, 25.66], [6.91, 6.58, 25.16], [5.52, 9.7, 25.13], [5.52, 5.41, 24.63], [6.91, 7.04, 23.33], [5.52, 5.87, 22.8], [6.91, 8.99, 22.8], [6.9, 4.69, 22.32], [5.52, 6.35, 20.99], [6.89, 5.16, 20.51], [5.51, 8.33, 20.5], [5.51, 10.25, 19.88], [6.9, 5.68, 18.76], [5.57, 10.64, 17.94], [6.9, 7.58, 18.27], [7.0, 9.44, 17.62], [6.91, 2.25, 27.99], [5.52, 1.18, 27.46], [6.91, 4.15, 27.44], [6.91, 12.38, 27.04], [5.52, 1.52, 25.66], [6.91, 0.35, 25.16], [5.52, 3.47, 25.13], [5.52, 11.64, 24.63], [6.91, 0.82, 23.33], [5.52, 12.1, 22.8], [6.91, 2.76, 22.8], [6.9, 10.93, 22.26], [5.52, 0.12, 20.95], [6.9, 11.41, 20.41], [5.53, 2.07, 20.45], [5.52, 4.0, 19.92], [6.89, 11.9, 18.52], [5.56, 4.63, 18.03], [6.92, 1.48, 18.03], [7.0, 3.49, 17.51], [1.37, 8.48, 27.99], [8.29, 7.41, 27.46], [1.37, 10.38, 27.44], [1.37, 6.15, 27.04], [8.29, 7.75, 25.66], [1.37, 6.58, 25.16], [8.29, 9.7, 25.13], [8.29, 5.41, 24.63], [1.37, 7.04, 23.33], [8.29, 5.87, 22.8], [1.37, 8.99, 22.8], [1.37, 4.69, 22.32], [8.29, 6.34, 21.0], [1.38, 5.16, 20.51], [8.29, 8.31, 20.5], [8.29, 10.25, 19.94], [1.38, 5.68, 18.76], [8.29, 10.71, 18.09], [1.38, 7.58, 18.27], [1.27, 9.44, 17.62], [1.37, 2.25, 27.99], [8.29, 1.18, 27.46], [1.37, 4.15, 27.44], [1.37, 12.38, 27.04], [8.29, 1.52, 25.66], [1.37, 0.35, 25.16], [8.29, 3.47, 25.13], [8.29, 11.64, 24.63], [1.37, 0.82, 23.33], [8.29, 12.1, 22.8], [1.37, 2.76, 22.8], [1.37, 10.93, 22.26], [8.29, 0.11, 20.95], [1.38, 11.41, 20.41], [8.29, 2.04, 20.45], [8.29, 3.99, 20.02], [1.38, 11.9, 18.52], [8.29, 4.59, 18.24], [1.35, 1.48, 18.03], [1.28, 3.49, 17.51]], "largest_force_eV_per_A": 0.071}, "run_times": ["structure search with the learned potential PET-MAD and D3 (168 atoms): 333 s on 16 vCPUs (AMD EPYC).", "r²SCAN+rVV10 relaxation of a slab in our DFT code, 3 runs (48 to 168 atoms): 58 to 535 s each on 16 vCPUs (Intel Xeon).", "r²SCAN+rVV10 single point of a slab in our DFT code, 3 runs (48 to 168 atoms): 21 to 475 s each on 16 vCPUs (AMD EPYC, Intel Xeon)."]}